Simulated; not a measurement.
{"material": "amorphous La₀.₇Si₀.₃O₁.₆₅ on monolayer MoS₂", "family": "amorphous insulators on monolayer channels", "design": {"channel": "MoS2", "host": "La", "guest": "Si", "share": 0.3, "nitrogen": 0}, "what": "one periodic stack of amorphous La₀.₇Si₀.₃O₁.₆₅ and monolayer MoS₂, with two interfaces", "formula": "La28Mo12H8O70S24Si12", "method": "A stack is periodic, with one perfect trigonal prismatic sheet of 12 formula units between the two faces of a film of the insulator. The film was melted and quenched alone by the learned potential PET-MAD, with every mass set to 25 u, and four hydrogens on each face, which extra anions balance (two H₂O in an oxide). Restraints kept it within 21 Å, the anions apart, and each hydrogen on an anion near its face. That potential, with D3's dispersion, laid the sheet on the film and set the stack's height. Then r²SCAN+rVV10 relaxed its atoms for up to about eight steps at Γ, and r²SCAN at one other k-point lined up the sheet and the film's middle by the potentials at their atoms. The insulator's edges are medians over 6 cells of the glass alone, which PET-MAD quenched and r²SCAN relaxed. They are from PBE0 with 1/ε∞ of exact exchange, in one snapshot of PET-MAD's zero-point and 300 K vibrations. The sheet is cut from the 2H crystal, as r²SCAN+rVV10 relaxes that. Its edges are the free sheet's in HSE06, each moved as spin–orbit coupling moves r²SCAN's. The code is our DFT code, but for the crystal, the spin–orbit shifts and the glass's ε∞, which are VASP's.", "check_against_measurements": {"summary": "This method failed its check, against 20 barriers for holes by photoemission on MoS₂ and WS₂ of one or more layers. A change of insulator was 1.31 eV off (root mean square), where 0.5 was allowed and predicting no change gives 1.28. The values were 1.0 eV off, and the worst, one each of TiO₂ and ZnO, 2.5 eV. Three changes of channel on silica were 0.95 eV off, against 0.57. Six conduction edges by internal photoemission were from 0.4 eV too low to 1.4 eV too high. These figures are from before hydrogen was tethered to the anions in the melt. The channel's gap, which the barrier for electrons subtracts, is unchecked, as are the density, the permittivity and the bonds.", "properties": {}}, "caveats": ["The barriers rest on the dipoles of the film's faces, which the potential and the assumed amount of hydrogen set, and the standard errors leave that out. The potential feels no long-range field, and nothing keeps a film unpolarised. So a stack's barriers are for the film's middle, between faces whose own can differ by 2 eV. An insulator that is grown on a sheet may meet it quite differently, and its screening of the sheet's gap isn't included.", "A stack has a gap if r²SCAN gives it over 0.3 eV at its one k-point. The others are averaged in, and the mean is unsound if they are the majority.", "By our own rule, a cell is partly crystallised if its cations' strongest Bragg peak is over half a perfect crystal's. Glassy ones have 0.15 to 0.4 of it, and some lie between.", "The hybrid's gaps of these glasses can miss those of real films by about 2 eV either way. Silica's is 9.9 eV against a measured 8.9 (Afanas'ev and Stesmans, 2000).", "The quick quench leaves defects in some films, such as molecules of water, or silicon with under four anions."], "this_stack": {"electron_barrier_ev": 3.287, "hole_barrier_ev": 0.657, "r2scan_gap_at_one_k_point_ev": 1.293}, "mean_of_all_stacks": {"electron_barrier_ev": 3.73, "hole_barrier_ev": 0.213, "percent_with_a_gap": 93.75}, "partly_crystallised": false, "strongest_bragg_peak_of_the_cations": 0.232, "closest_pair_across_without_hydrogen": {"atoms": "S–O", "angstrom": 2.81}, "hydrogens_on_no_anion": 0, "oxygens_with_two_or_more_hydrogens": 0, "silicons_with_under_four_anions": 0, "quench_ps": 15.0, "structure_from_learned_potential": {"lattice_angstrom": [[11.0, 0.0, 0.0], [-5.5, 9.526, 0.0], [0.0, 0.0, 24.676]], "sites_fractional": [["Mo", 0.1681, 0.6591, 0.0641], ["S", 0.8327, 0.3236, 0.0018], ["S", 0.8357, 0.324, 0.128], ["Mo", 0.3338, 0.9902, 0.0665], ["S", 0.9999, 0.6589, 0.0025], ["S", 0.001, 0.6569, 0.1279], ["Mo", 0.1693, 0.1575, 0.0656], ["S", 0.835, 0.8247, 0.0021], ["S", 0.8324, 0.8241, 0.1283], ["Mo", 0.3338, 0.4902, 0.064], ["S", 0.002, 0.1568, 0.0022], ["S", 0.0015, 0.1596, 0.127], ["Mo", 0.5019, 0.826, 0.0642], ["S", 0.168, 0.4918, 0.0007], ["S", 0.1679, 0.4934, 0.1262], ["Mo", 0.5021, 0.3245, 0.0657], ["S", 0.1677, 0.99, 0.0035], ["S", 0.1682, 0.9919, 0.1295], ["Mo", 0.6679, 0.6583, 0.065], ["S", 0.3357, 0.323, 0.0021], ["S", 0.3363, 0.3255, 0.1278], ["Mo", 0.833, 0.9902, 0.0652], ["S", 0.5015, 0.6579, 0.0013], ["S", 0.4979, 0.658, 0.126], ["Mo", 0.668, 0.156, 0.0656], ["S", 0.3353, 0.8269, 0.0019], ["S", 0.3358, 0.8238, 0.1277], ["Mo", 0.8344, 0.4909, 0.0655], ["S", 0.5, 0.1551, 0.0037], ["S", 0.5021, 0.1581, 0.1291], ["Mo", 0.0006, 0.8245, 0.066], ["S", 0.6691, 0.4925, 0.003], ["S", 0.6683, 0.4921, 0.1289], ["Mo", 0.0013, 0.3253, 0.064], ["S", 0.6689, 0.9914, 0.0017], ["S", 0.6668, 0.9897, 0.1285], ["O", 0.328, 0.5112, 0.7624], ["Si", 0.784, 0.4175, 0.4357], ["La", 0.1824, 0.4284, 0.3978], ["La", 0.742, 0.9208, 0.4302], ["Si", 0.3591, 0.9239, 0.7452], ["La", 0.0374, 0.7816, 0.4315], ["O", 0.1186, 0.5762, 0.4519], ["O", 0.7389, 0.4613, 0.6986], ["O", 0.3117, 0.8985, 0.4025], ["La", 0.9755, 0.2283, 0.2518], ["O", 0.4738, 0.3001, 0.6458], ["O", 0.647, 0.6035, 0.7482], ["O", 0.3474, 0.2214, 0.8144], ["La", 0.086, 0.3112, 0.7561], ["Si", 0.0318, 0.4722, 0.5005], ["O", 0.4873, 0.0334, 0.7823], ["O", 0.702, 0.7422, 0.3507], ["O", 0.8159, 0.2016, 0.7501], ["O", 0.5815, 0.9909, 0.3736], ["La", 0.3632, 0.3159, 0.273], ["La", 0.2779, 0.0821, 0.6261], ["O", 0.8341, 0.4497, 0.2843], ["La", 0.4241, 0.6496, 0.5076], ["O", 0.6406, 0.7035, 0.4747], ["O", 0.5729, 0.6629, 0.2463], ["O", 0.9242, 0.6643, 0.7563], ["O", 0.8632, 0.9838, 0.2353], ["La", 0.8084, 0.78, 0.5523], ["O", 0.7368, 0.1383, 0.2726], ["O", 0.6247, 0.2885, 0.4322], ["La", 0.5651, 0.5352, 0.6545], ["La", 0.6697, 0.9109, 0.2917], ["O", 0.7993, 0.5703, 0.4302], ["O", 0.6584, 0.0182, 0.4911], ["O", 0.2118, 0.3784, 0.2288], ["O", 0.3781, 0.7788, 0.7452], ["O", 0.5717, 0.7147, 0.5839], ["La", 0.6223, 0.2208, 0.6809], ["La", 0.4695, 0.8568, 0.6245], ["O", 0.3295, 0.8077, 0.5324], ["O", 0.0634, 0.1194, 0.808], ["O", 0.1276, 0.1596, 0.2991], ["La", 0.7765, 0.6379, 0.2861], ["O", 0.1821, 0.0995, 0.7029], ["O", 0.9473, 0.9345, 0.4733], ["O", 0.0618, 0.7762, 0.5251], ["O", 0.8864, 0.0496, 0.3497], ["O", 0.0409, 0.3307, 0.503], ["O", 0.9307, 0.5488, 0.8817], ["O", 0.8527, 0.0169, 0.5813], ["La", 0.302, 0.5964, 0.2581], ["Si", 0.3061, 0.6135, 0.7211], ["La", 0.1398, 0.1645, 0.4998], ["O", 0.8314, 0.3335, 0.6288], ["O", 0.3988, 0.1239, 0.29], ["Si", 0.9736, 0.0524, 0.6268], ["O", 0.1361, 0.553, 0.7191], ["O", 0.2075, 0.8766, 0.7708], ["O", 0.0634, 0.9408, 0.3615], ["O", 0.9924, 0.8282, 0.2456], ["O", 0.7712, 0.9371, 0.7568], ["La", 0.9473, 0.5657, 0.6478], ["O", 0.7008, 0.4332, 0.8024], ["La", 0.4625, 0.0547, 0.4881], ["La", 0.4059, 0.0664, 0.869], ["O", 0.9628, 0.9033, 0.6404], ["La", 0.7836, 0.3007, 0.849], ["O", 0.382, 0.799, 0.3168], ["Si", 0.7577, 0.5471, 0.7545], ["Si", 0.2001, 0.1691, 0.8464], ["O", 0.6359, 0.0754, 0.8747], ["O", 0.1186, 0.1648, 0.5978], ["Si", 0.0468, 0.0786, 0.3546], ["Si", 0.7879, 0.0606, 0.7176], ["O", 0.8726, 0.398, 0.3842], ["La", 0.7886, 0.1815, 0.5586], ["O", 0.3542, 0.4794, 0.3355], ["Si", 0.1702, 0.7436, 0.5564], ["O", 0.5546, 0.6819, 0.8624], ["O", 0.121, 0.1894, 0.4043], ["O", 0.0898, 0.5648, 0.5571], ["O", 0.4386, 0.739, 0.417], ["O", 0.1873, 0.7844, 0.6195], ["La", 0.6268, 0.2249, 0.3257], ["La", 0.5851, 0.8739, 0.8259], ["O", 0.0128, 0.6635, 0.3428], ["O", 0.6663, 0.0182, 0.673], ["La", 0.0132, 0.9305, 0.7435], ["O", 0.3805, 0.6251, 0.664], ["La", 0.5551, 0.5345, 0.4009], ["Si", 0.9556, 0.4998, 0.3293], ["O", 0.5848, 0.4266, 0.3208], ["O", 0.3916, 0.9856, 0.6844], ["O", 0.3485, 0.4423, 0.4605], ["O", 0.0249, 0.4039, 0.8235], ["O", 0.7748, 0.6041, 0.6067], ["O", 0.189, 0.0536, 0.8883], ["O", 0.1817, 0.7158, 0.2366], ["Si", 0.4228, 0.8521, 0.3798], ["La", 0.1025, 0.6432, 0.8146], ["O", 0.2979, 0.1013, 0.5216], ["La", 0.211, 0.897, 0.2981], ["O", 0.3259, 0.7991, 0.8641], ["O", 0.2342, 0.3272, 0.8713], ["O", 0.9386, 0.1156, 0.6826], ["O", 0.568, 0.3145, 0.8914], ["O", 0.5475, 0.0893, 0.5824], ["O", 0.8599, 0.411, 0.4932], ["La", 0.4976, 0.4753, 0.8303], ["O", 0.0735, 0.4573, 0.3138], ["H", 0.5816, 0.6703, 0.2072], ["H", 0.0088, 0.8276, 0.2072], ["H", 0.9235, 0.9416, 0.2372], ["H", 0.1063, 0.6827, 0.2107], ["H", 0.1583, 0.3457, 0.8777], ["H", 0.5762, 0.3315, 0.9297], ["H", 0.8829, 0.5914, 0.8988], ["H", 0.3293, 0.7588, 0.8984]]}, "structure_after_r2scan": {"lattice_angstrom": [[11.0, 0.0, 0.0], [-5.5, 9.526, 0.0], [0.0, 0.0, 24.676]], "sites_fractional": [["Mo", 0.2006, 0.664, 0.0611], ["S", 0.8666, 0.3288, 0.998], ["S", 0.8674, 0.3295, 0.1252], ["Mo", 0.3668, 0.9963, 0.0636], ["S", 0.0337, 0.6646, 0.9983], ["S", 0.0324, 0.6616, 0.1241], ["Mo", 0.2004, 0.1629, 0.0631], ["S", 0.868, 0.8307, 0.9977], ["S", 0.8646, 0.8296, 0.1243], ["Mo", 0.366, 0.4957, 0.0614], ["S", 0.0355, 0.1633, 0.9986], ["S", 0.0313, 0.1628, 0.1252], ["Mo", 0.5345, 0.8308, 0.0606], ["S", 0.2003, 0.4969, 0.9976], ["S", 0.2008, 0.499, 0.1243], ["Mo", 0.533, 0.3295, 0.0623], ["S", 0.201, 0.9964, 0.0005], ["S", 0.1993, 0.9955, 0.1269], ["Mo", 0.7006, 0.6635, 0.0608], ["S", 0.3655, 0.3277, 0.999], ["S", 0.3678, 0.331, 0.1261], ["Mo", 0.8663, 0.9966, 0.0613], ["S", 0.5329, 0.6622, 0.9975], ["S", 0.5338, 0.664, 0.1229], ["Mo", 0.7002, 0.1622, 0.0618], ["S", 0.3673, 0.8322, 0.9985], ["S", 0.3684, 0.8283, 0.1252], ["Mo", 0.8671, 0.496, 0.0613], ["S", 0.5319, 0.1612, 0.9996], ["S", 0.535, 0.1639, 0.126], ["Mo", 0.0332, 0.83, 0.0623], ["S", 0.7006, 0.496, 0.9987], ["S", 0.7013, 0.498, 0.125], ["Mo", 0.0342, 0.3304, 0.0615], ["S", 0.701, 0.9973, 0.9974], ["S", 0.6996, 0.9957, 0.1248], ["O", 0.3363, 0.5226, 0.7595], ["Si", 0.7618, 0.4035, 0.437], ["La", 0.1716, 0.4306, 0.4039], ["La", 0.7292, 0.9142, 0.4332], ["Si", 0.3553, 0.9312, 0.7445], ["La", 0.0192, 0.7685, 0.4344], ["O", 0.0862, 0.5709, 0.4525], ["O", 0.7374, 0.461, 0.7092], ["O", 0.2902, 0.8846, 0.4039], ["La", 0.956, 0.2043, 0.2574], ["O", 0.4732, 0.3182, 0.6497], ["O", 0.655, 0.6184, 0.7554], ["O", 0.3321, 0.2323, 0.8134], ["La", 0.1086, 0.3041, 0.7493], ["Si", 0.0072, 0.4646, 0.5016], ["O", 0.4904, 0.0454, 0.7781], ["O", 0.6828, 0.7346, 0.3549], ["O", 0.8059, 0.2041, 0.7477], ["O", 0.5612, 0.9721, 0.3781], ["La", 0.3473, 0.3051, 0.277], ["La", 0.2842, 0.1085, 0.6245], ["O", 0.8152, 0.4327, 0.2862], ["La", 0.4207, 0.6474, 0.5141], ["O", 0.6293, 0.6976, 0.4773], ["O", 0.5474, 0.6445, 0.2491], ["O", 0.9294, 0.6713, 0.7625], ["O", 0.837, 0.9595, 0.2339], ["La", 0.8089, 0.79, 0.5571], ["O", 0.7164, 0.1193, 0.2749], ["O", 0.6026, 0.2741, 0.433], ["La", 0.5668, 0.5538, 0.6617], ["La", 0.6462, 0.8917, 0.2951], ["O", 0.7782, 0.5564, 0.4289], ["O", 0.6317, 0.9978, 0.4976], ["O", 0.1905, 0.362, 0.2289], ["O", 0.3743, 0.7863, 0.7421], ["O", 0.5769, 0.7278, 0.5881], ["La", 0.6134, 0.2267, 0.6837], ["La", 0.4507, 0.861, 0.6238], ["O", 0.3107, 0.7977, 0.5333], ["O", 0.0497, 0.1157, 0.8123], ["O", 0.1128, 0.1376, 0.2988], ["La", 0.7653, 0.6276, 0.2948], ["O", 0.1692, 0.1345, 0.7081], ["O", 0.9336, 0.9256, 0.4726], ["O", 0.0432, 0.7681, 0.5289], ["O", 0.8739, 0.0418, 0.3495], ["O", 0.0216, 0.3258, 0.5001], ["O", 0.9384, 0.5422, 0.8819], ["O", 0.8825, 0.0436, 0.5723], ["La", 0.2802, 0.5788, 0.2627], ["Si", 0.3026, 0.6191, 0.719], ["La", 0.1168, 0.1574, 0.5008], ["O", 0.8107, 0.3351, 0.628], ["O", 0.3834, 0.1121, 0.2914], ["Si", 0.99, 0.0832, 0.624], ["O", 0.1327, 0.5542, 0.7199], ["O", 0.2088, 0.8883, 0.7738], ["O", 0.0444, 0.926, 0.3632], ["O", 0.9724, 0.8053, 0.2456], ["O", 0.7781, 0.9476, 0.7468], ["La", 0.9407, 0.5629, 0.6527], ["O", 0.7059, 0.4518, 0.8142], ["La", 0.4413, 0.0458, 0.489], ["La", 0.406, 0.0804, 0.8644], ["O", 0.9827, 0.9363, 0.6394], ["La", 0.8021, 0.3021, 0.8391], ["O", 0.3637, 0.7868, 0.319], ["Si", 0.7613, 0.5566, 0.7628], ["Si", 0.1895, 0.1752, 0.8502], ["O", 0.6413, 0.0876, 0.872], ["O", 0.1384, 0.2023, 0.5993], ["Si", 0.0336, 0.0675, 0.3562], ["Si", 0.7879, 0.0735, 0.7105], ["O", 0.8514, 0.3812, 0.3865], ["La", 0.7658, 0.1737, 0.5619], ["O", 0.3348, 0.4662, 0.3381], ["Si", 0.1523, 0.7334, 0.5587], ["O", 0.5433, 0.6963, 0.8629], ["O", 0.1107, 0.1845, 0.4037], ["O", 0.0692, 0.5543, 0.5585], ["O", 0.4048, 0.7136, 0.4193], ["O", 0.1749, 0.7724, 0.6221], ["La", 0.6088, 0.2109, 0.328], ["La", 0.592, 0.8875, 0.8214], ["O", 0.9934, 0.6475, 0.3437], ["O", 0.6646, 0.0291, 0.6658], ["La", 0.0128, 0.9373, 0.7429], ["O", 0.3709, 0.6281, 0.6609], ["La", 0.5357, 0.523, 0.4055], ["Si", 0.9356, 0.4824, 0.3319], ["O", 0.5681, 0.4143, 0.3237], ["O", 0.3759, 0.992, 0.6837], ["O", 0.3341, 0.4369, 0.4662], ["O", 0.0409, 0.4011, 0.8217], ["O", 0.7799, 0.6258, 0.6187], ["O", 0.1908, 0.0639, 0.8915], ["O", 0.1741, 0.7106, 0.2347], ["Si", 0.4005, 0.8347, 0.383], ["La", 0.1123, 0.6434, 0.8142], ["O", 0.2776, 0.094, 0.524], ["La", 0.1947, 0.8862, 0.3007], ["O", 0.3339, 0.8139, 0.8618], ["O", 0.2156, 0.3279, 0.8769], ["O", 0.937, 0.1457, 0.6743], ["O", 0.5261, 0.3172, 0.8961], ["O", 0.5205, 0.0908, 0.5831], ["O", 0.8336, 0.399, 0.4959], ["La", 0.4905, 0.4833, 0.8331], ["O", 0.0549, 0.4413, 0.3168], ["H", 0.5632, 0.6565, 0.2103], ["H", 0.9894, 0.8038, 0.2073], ["H", 0.8971, 0.9174, 0.236], ["H", 0.0812, 0.6682, 0.2194], ["H", 0.1455, 0.3544, 0.8664], ["H", 0.602, 0.3641, 0.9217], ["H", 0.8738, 0.5768, 0.8865], ["H", 0.3522, 0.7722, 0.8929]]}, "definitions": "The barrier for holes is the channel's valence edge less the insulator's, and that for electrons is the insulator's conduction edge less the channel's. By our own rule, the glass's valence edge passes over one filled level for every 20 anions, which in oxides usually puts it 0.2 to 0.7 eV under the highest, and with nitrogen can put it further. Its conduction edge passes over up to as many empty levels that are spread over fewer than ten atoms.", "run_times": ["r²SCAN and HSE06 on the channel in our DFT code, 2 runs (3 to 12 atoms): 8 to 30 s each on 16 vCPUs (AMD EPYC, Intel Xeon).", "melt, quench and vibrations of the glass with PET-MAD, 6 runs (98 atoms): 1,743 to 2,119 s each on 4 vCPUs (AMD EPYC).", "r²SCAN relaxation of the glass in our DFT code, 6 runs (98 atoms): 202 to 848 s each on 16 vCPUs (AMD EPYC, Intel Xeon).", "levels of the glass in our DFT code, once with HSE06 and twice with dielectric-dependent PBE0, 6 runs (98 atoms): 207 to 514 s each on 16 vCPUs (AMD EPYC).", "melt and quench of the film with PET-MAD, 16 runs (118 atoms): 1,985 to 2,770 s each on 4 vCPUs (AMD EPYC).", "relaxation of the sheet on the film with PET-MAD and D3, 16 runs (154 atoms): 447 to 1,553 s each on 4 vCPUs (AMD EPYC).", "r²SCAN+rVV10 relaxation of the stack in our DFT code, 16 runs (154 atoms): 77 to 162 s each on 16 vCPUs (AMD EPYC, Intel Xeon)."]}